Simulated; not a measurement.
{"formula": "Cr2VO5", "space_group": "I4_1/amd", "property": "refractive index and optical absorption", "method": {"name": "r²SCAN+U by independent particles, moved to HSE06's gap, without excitons, local fields, phonons or spin–orbit coupling", "program": "dft", "known_error": "We have no test on magnets, and in our tests on 54 other crystals with direct gaps over 1.2 eV, it missed the refractive index measured below the gap by 3% on average."}, "notes": ["HSE06 can hold up moments and open a false gap in a compound that is really a metal, as many with one d electron or a mixed valence are.", "The onsets share the error of HSE06's gap. In our tests on 44 magnetic insulators of 3d metals, HSE06 missed the measured gap, mostly an edge of absorption, by 0.7 eV on average, and was usually too wide.", "The remaining notes are on the crystal's structure and ground state.", "In our tests on oxides, the gap in r²SCAN with a U missed measured ones by 0.5 eV on average, and was about as often too wide as too narrow.", "r²SCAN+U can choose the wrong magnetic order, or give one to a crystal that really has none."], "caution": "Some of these results are doubtful; see the notes after them.", "structure": {"origin_choice": 2, "cell": {"a": 5.506, "c": 12.516}, "sites": [["Cr", "8c", 0, 0, 1], ["V", "4b", 0, 0.25, 0.375], ["O", "4a", 0, 0.75, 0.125], ["O", "16h", 0, 0.0191, 0.7013]], "relaxed_in": "r²SCAN+U (U = 1 eV on Cr and 1 eV on V)", "starting_structure": "a calculated one from the Alexandria database"}, "values": {"refractive_index_at_long_wavelengths": 2.29, "electronic_permittivity": 5.24, "refractive_index_at_589_nm": 2.47, "refractive_index_at_589_nm_by_polarisation": {"across c": 2.59, "along c": 2.23}, "birefringence_at_long_wavelengths": 0.238, "birefringence_at_589_nm": 0.354, "abbe_number": null, "onset_of_direct_absorption_at_1_per_μm_eV": 2.81, "onset_above_band_gap_eV": 0.36, "onset_of_direct_absorption_at_10_per_μm_eV": 2.87, "direct_absorption_at_589_nm_per_μm": 0, "efficiency_of_an_ideal_solar_cell_0.5_μm_thick_by_direct_absorption_percent": 6.1}, "ground_state": {"method": "r²SCAN+U", "program": "dft", "energy_above_hull_meV_per_atom": 84, "magnetic_order": "ferromagnetic"}, "notes_on_the_results": {"notes": ["Every transition is moved up by 1.68 eV, which makes the least direct gap 2.46 eV, as in HSE06. That is also its band gap.", "The transition across r²SCAN+U's least direct gap, at Γ, is forbidden or nearly so: its Kane energy 2|p|²/m is under 0.01 eV. No transition at that point up to 3.0 eV higher has a mean Kane energy of 1 eV.", "Direct absorption that is under 1 per μm, but can still matter in a thick piece, begins at the least direct gap of 2.46 eV.", "Some polarisation reaches 1 per μm at 2.81 eV, and at 3.04 eV all of them do, a spread of 0.23 eV. By axis, it is first reached at 2.81 eV across c and 3.04 eV along c.", "Up to 9 eV, the mean ε₂, smoothed by 0.1 eV, has 5 peaks, of which the lowest in energy and the most prominent are 5.2 at 3.2 eV, 4.0 at 4.3 eV, 5.7 at 7.5 eV and 6.2 at 8.7 eV.", "The mean index rises by 0.2411 from 656 to 486 nm, for an Abbe number of 6.1, which doesn't count, since the crystal absorbs at or near those wavelengths.", "Sunlight (AM1.5G) offers 6.7 mA/cm² above the band gap of 2.46 eV, of which a film 500 nm thick on a mirror, with no reflection at its front, absorbs 3.1. With only the radiative loss of a perfect absorber with that gap, a film's efficiency would be 6.1%. That is as uncertain as the absorption near the edge.", "The shift exceeds the gap that it corrects, so the strength of the absorption near the edge is uncertain. Where that absorption is strong, the index is uncertain too, even at long wavelengths. In a magnet one shift for all transitions is crude, and those within an ion's own shell, which colour many such crystals, are missing.", "The remaining notes are on the crystal's structure and ground state.", "The gap depends on the magnetic order: on the k-points of the final runs in r²SCAN+U, an order with opposed spins at +12.9 meV per Cr or V atom has a gap about 0.4 eV wider than the given order's."]}, "run_times": {"this_property": ["HSE06 single point with band energies (16 atoms, 75 k-points, bands at 8 k-points, spin-polarised): 52 s on 16 vCPUs (AMD EPYC).", "r²SCAN+U single point with independent-particle optics (16 atoms, 200 k-points, 100-point k-mesh for the optics, 152 bands, k·p interpolation between the k-points, spin-polarised): 2.2 min on 4 vCPUs (AMD EPYC).", "r²SCAN+U single point with independent-particle optics (16 atoms, 200 k-points, 1 k-point for the optics, 51 empty bands, spin-polarised): 65 s on 4 vCPUs (AMD EPYC).", "Together these used 27 vCPU-minutes."]}}